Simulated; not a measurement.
{"series": "Exchange of hydroxide, oxide or water for L, with a charge of −1, and a proton, to give Hf(IV) with 1 × L, at a net charge of +2", "what_changes": "the ligand L", "about": "These values are gathered from the members' own records, and the series may have further members that aren't given here. A pair of members is compared in the methods that have both. The methods disagree on it if two put it in opposite orders, each by more than any stated margin, and it's otherwise too close to tell if one is within that margin. Signs are counted likewise. A percentage is null where the mean size is within the margin. Agreement between methods doesn't show that they're right.", "quantities": [{"quantity": "log₁₀ K of exchange, with 12 outer waters", "methods_and_checks": ["Single points in def2-TZVPD and SMD water, with any CCSD(T) in a local approximation (DLPNO) and near its basis limit, on B3LYP-D4's structures and vibrations of the lowest forms that a learned potential proposed, at 25 °C. Any CCSD(T) has ωB97M-V's outer waters. All methods share their arrangements, which scatter by about 6 kJ/mol a solute, so small differences between members may be chance. We found too few measured constants of this sort to check it. As a rough guide, this is the check of our binding constants. Against 553 binding constants that were measured, or follow from measured constants, ωB97M-V's values with 12 outer waters were 2.5 powers of ten off on average (50% of their mean size), with a mean error of +1.8."], "members": [{"member": "chloride, as Cl⁻", "note": "[Hf(OH)₂(H₂O)₆]²⁺ + Cl⁻ + H⁺ ⇌ [HfCl(OH)(H₂O)₆]²⁺ + H₂O.", "ωB97M-V": -0.8, "PBE0-D3(BJ)": -2.2, "r²SCAN-D4": -3.1, "CCSD(T)": 0.4}, {"member": "nitrate, as NO₃⁻", "note": "[Hf(OH)₂(H₂O)₆]²⁺ + NO₃⁻ + H⁺ ⇌ [Hf(NO₃)(OH)(H₂O)₅]²⁺ + 2 H₂O.", "ωB97M-V": 3.8, "PBE0-D3(BJ)": 3.8, "r²SCAN-D4": 3.0, "CCSD(T)": 5.9}, {"member": "sulfate, as HSO₄⁻", "note": "[Hf(OH)₂(H₂O)₆]²⁺ + HSO₄⁻ + H⁺ ⇌ [Hf(SO₄)(H₂O)₇]²⁺ + H₂O.", "ωB97M-V": 9.3, "PBE0-D3(BJ)": 8.1, "r²SCAN-D4": 6.6, "CCSD(T)": 9.1}], "agreement": {"margin": 0.5, "all methods": {"on_each_member's_sign": {"agree": 2, "disagree": 0, "too_close_to_tell": 1}, "on_each_pair's_order": {"agree": 3, "disagree": 0}}, "PBE0-D3(BJ) against ωB97M-V": {"on_each_member's_sign": {"agree": 3, "disagree": 0}, "on_each_pair's_order": {"agree": 3, "disagree": 0}, "mean_difference": -0.867, "mean_absolute_difference_as_percent_of_the_mean_size": 18.7, "mean_absolute_difference_in_changes_between_members_as_percent_of_their_mean_size": 13.9}, "r²SCAN-D4 against ωB97M-V": {"on_each_member's_sign": {"agree": 3, "disagree": 0}, "on_each_pair's_order": {"agree": 3, "disagree": 0}, "mean_difference": -1.93, "mean_absolute_difference_as_percent_of_the_mean_size": 41.7, "mean_absolute_difference_in_changes_between_members_as_percent_of_their_mean_size": 18.8}, "CCSD(T) against ωB97M-V": {"on_each_member's_sign": {"agree": 2, "disagree": 0, "too_close_to_tell": 1}, "on_each_pair's_order": {"agree": 3, "disagree": 0}, "mean_difference": 1.03, "mean_absolute_difference_as_percent_of_the_mean_size": 25.2, "mean_absolute_difference_in_changes_between_members_as_percent_of_their_mean_size": 22.8}}}, {"quantity": "log₁₀ K of exchange, with no outer waters", "methods_and_checks": ["Single points in def2-TZVPD and SMD water, with any CCSD(T) in a local approximation (DLPNO) and near its basis limit, on B3LYP-D4's structures and vibrations of the lowest forms that a learned potential proposed, at 25 °C. Each species' form was chosen by ωB97M-V, allowing for outer waters, and so needn't be its lowest without them, or in another method. We found too few measured constants of this sort to check it. As a rough guide, this is the check of our binding constants. Against 553 binding constants that were measured, or follow from measured constants, ωB97M-V's values with no outer waters were 9.3 powers of ten off on average (185% of their mean size), with a mean error of +9.3."], "members": [{"member": "chloride, as Cl⁻", "note": "[Hf(OH)₂(H₂O)₆]²⁺ + Cl⁻ + H⁺ ⇌ [HfCl(OH)(H₂O)₆]²⁺ + H₂O.", "ωB97M-V": 5.0, "PBE0-D3(BJ)": 8.2, "r²SCAN-D4": 6.6, "LC-ωPBE-D3(BJ)": 8.6, "CCSD(T)": 7.9}, {"member": "nitrate, as NO₃⁻", "note": "[Hf(OH)₂(H₂O)₆]²⁺ + NO₃⁻ + H⁺ ⇌ [Hf(NO₃)(OH)(H₂O)₅]²⁺ + 2 H₂O.", "ωB97M-V": 1.2, "PBE0-D3(BJ)": 3.8, "r²SCAN-D4": 2.8, "LC-ωPBE-D3(BJ)": 4.1, "CCSD(T)": 5.0}, {"member": "sulfate, as HSO₄⁻", "note": "[Hf(OH)₂(H₂O)₆]²⁺ + HSO₄⁻ + H⁺ ⇌ [Hf(SO₄)(H₂O)₇]²⁺ + H₂O.", "ωB97M-V": 2.9, "PBE0-D3(BJ)": 6.1, "r²SCAN-D4": 4.1, "LC-ωPBE-D3(BJ)": 6.8, "CCSD(T)": 4.4}], "agreement": {"margin": 0.5, "all methods": {"on_each_member's_sign": {"agree": 3, "disagree": 0}, "on_each_pair's_order": {"agree": 2, "disagree": 1}}, "PBE0-D3(BJ) against ωB97M-V": {"on_each_member's_sign": {"agree": 3, "disagree": 0}, "on_each_pair's_order": {"agree": 3, "disagree": 0}, "mean_difference": 3.0, "mean_absolute_difference_as_percent_of_the_mean_size": 98.9, "mean_absolute_difference_in_changes_between_members_as_percent_of_their_mean_size": 15.8}, "r²SCAN-D4 against ωB97M-V": {"on_each_member's_sign": {"agree": 3, "disagree": 0}, "on_each_pair's_order": {"agree": 3, "disagree": 0}, "mean_difference": 1.47, "mean_absolute_difference_as_percent_of_the_mean_size": 48.4, "mean_absolute_difference_in_changes_between_members_as_percent_of_their_mean_size": 10.5}, "LC-ωPBE-D3(BJ) against ωB97M-V": {"on_each_member's_sign": {"agree": 3, "disagree": 0}, "on_each_pair's_order": {"agree": 3, "disagree": 0}, "mean_difference": 3.47, "mean_absolute_difference_as_percent_of_the_mean_size": 114.3, "mean_absolute_difference_in_changes_between_members_as_percent_of_their_mean_size": 26.3}, "CCSD(T) against ωB97M-V": {"on_each_member's_sign": {"agree": 3, "disagree": 0}, "on_each_pair's_order": {"agree": 2, "disagree": 1}, "mean_difference": 2.73, "mean_absolute_difference_as_percent_of_the_mean_size": 90.1, "mean_absolute_difference_in_changes_between_members_as_percent_of_their_mean_size": 60.5}}}, {"quantity": "the product's shortest bond from the centre to that ligand, in Å", "methods_and_checks": ["B3LYP-D4 in C-PCM water, with no outer waters. Each species' form was chosen by ωB97M-V, allowing for outer waters, and so needn't be its lowest without them, or in another method."], "members": [{"member": "chloride, as Cl⁻", "note": "In [HfCl(OH)(H₂O)₆]²⁺.", "B3LYP-D4": 2.512}, {"member": "nitrate, as NO₃⁻", "note": "In [Hf(NO₃)(OH)(H₂O)₅]²⁺.", "B3LYP-D4": 2.272}, {"member": "sulfate, as HSO₄⁻", "note": "In [Hf(SO₄)(H₂O)₇]²⁺.", "B3LYP-D4": 2.072}]}]}